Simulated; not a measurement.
{"formula": "SrSc2O4", "space_group": "Fd-3m", "property": "large polarons", "method": {"name": "r²SCAN, by Fröhlich's model and Feynman's solution of it, from the band masses, the Born charges and the vibrations at Γ", "program": "dft", "known_error": "In our tests on six simple semiconductors and halides, the electrons' coupling lay within 20% of the value that follows from measurements in five (listed by Devreese, arXiv:cond-mat/0004497) and was half of it in CuCl (whose measured phonon we took from memory), and holes, edges of d or f bands and compounds of Pb, Bi or Po weren't tested."}, "notes": ["Masses are in electron masses, at the polar phonons' energy from each band edge, and α is the Fröhlich coupling. The model leaves out short-range forces, which can trap a carrier whatever its α.", "The remaining notes are on the crystal's structure and ground state.", "The gap in r²SCAN is typically 20 to 30% too narrow, by our tests."], "caution": "Some of these results are doubtful; see the notes after them.", "structure": {"origin_choice": 2, "cell": {"a": 9.255}, "sites": [["Sr", "8a", 0.125, 0.125, 0.125], ["Sc", "16d", 0.5, 0.5, 0.5], ["O", "32e", 0.2701, 0.2701, 0.2701]], "relaxed_in": "r²SCAN", "starting_structure": "a calculated one from the Materials Project"}, "values": {"electron_frohlich_coupling": 2.8, "electron_polaron_binding_meV": 210, "electron_polaron_mass_m_e": 1.7, "hole_frohlich_coupling": 3.8, "hole_polaron_binding_meV": 289, "hole_polaron_mass_m_e": 4.1, "mean_longitudinal_polar_phonon_meV": 72}, "ground_state": {"method": "r²SCAN", "program": "dft", "energy_above_hull_meV_per_atom": 63, "magnetic_order": "none"}, "notes_on_the_results": {"notes": ["ε∞ is 3.83 and ε₀ is 19.4, and 1/ε∞ − 1/ε₀, as a mean over directions, is 0.210. The longitudinal polar modes that screen most lie between 53 and 80 meV.", "Electrons, at Γ: the conductivity mass is 0.93, and α uses ⟨√m⟩² = 0.93, over 2 bands. Summed over the polar modes, α is 2.80, and with a mean phonon of 72 meV the length √(ħ/2mω) is 7.5 Å. The polaron is bound by 210 meV, and its mass is 1.7. The bands' mixing, which is left out, would make the polaron heavier.", "Holes, at X: the conductivity mass is 1.6, and α uses ⟨√m⟩² = 1.7, over 2 bands. Summed over the polar modes, α is 3.80, and with a mean phonon of 72 meV the length √(ħ/2mω) is 5.5 Å. The polaron is bound by 289 meV, and its mass is 4.1. The bands' mixing, which is left out, would make the polaron heavier. By direction and band, the masses run from about 0.90 to 3.3 or more, so one mass stands for them only roughly. So heavy a carrier, with so short a length, may really be a small polaron, which this model doesn't describe.", "The remaining notes are on the crystal's structure and ground state.", "The crystal lies 63 meV per atom above another structure of this formula, one from the Materials Project in space group Pnma."]}, "run_times": {"this_property": ["r²SCAN DFPT Γ-point phonons, permittivity and Born charges with their ground state (14 atoms, 4×4×4 k-mesh, further k-points of its own for the field's response): 22 s on 16 vCPUs (Intel Xeon).", "r²SCAN single point with band energies, 2 runs (14 atoms, 4×4×4 k-mesh): 10 s (bands at 49 k-points) and 10 s (bands at 56 k-points) on 4 vCPUs (Intel Xeon).", "Together these used 7.2 vCPU-minutes."]}}